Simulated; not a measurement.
{"formula": "Sc9Ga3O2", "space_group": "P-3m1", "property": "electric field gradients and quadrupole couplings", "method": {"name": "r²SCAN", "program": "dft", "known_error": "In our tests on 74 crystals, none a known magnet or with a U, 83 quadrupole couplings lay typically 10% from the measured ones, but small ones can be far off, and in four salts with nearly degenerate d orbitals Fe's Mössbauer splittings were mostly 1.6 to 3 times too large."}, "notes": ["The gradients are for atoms at rest. Vzz is the tensor's principal value of largest size. A coupling is the size of eQVzz/h, for the isotope's tabulated quadrupole moment Q (Stone, IAEA, INDC(NDS)-0833, 2021). A site's number counts its element's sites in the structure's order.", "The gradients are those of the magnetic state, whose order, uneven filling of the orbitals or slight distortion can give a site a gradient or an asymmetry that the structure's symmetry forbids. Where it makes a site's atoms differ, the largest is given. An NQR line leaves out the hyperfine field of that order, which would split it.", "The remaining notes are on the crystal's structure and ground state.", "r²SCAN can give a metal moments that are too large, or that the real one lacks, and can choose the wrong order."], "caution": "Some of these results are doubtful; see the notes after them.", "structure": {"cell": {"a": 6.168, "c": 7.554}, "sites": [["Sc", "3e", 0.5, 0, 0], ["Sc", "6i", 0.1656, 0.8344, 0.3342], ["Ga", "1a", 0, 0, 0], ["Ga", "2d", "1/3", "2/3", 0.6666], ["O", "2d", "1/3", "2/3", 0.163]], "relaxed_in": "r²SCAN", "starting_structure": "a calculated one from the Alexandria database"}, "values": {"sites": {"Sc1": {"Vzz_1e21_V_per_m2": -3.19, "asymmetry": 0.06, "isotope": "45Sc", "quadrupole_coupling_size_MHz": 17.0, "highest_NQR_line_MHz": 3.63}, "Sc2": {"Vzz_1e21_V_per_m2": -3.08, "asymmetry": 0.03, "isotope": "45Sc", "quadrupole_coupling_size_MHz": 16.4, "highest_NQR_line_MHz": 3.51}, "Ga1": {"Vzz_1e21_V_per_m2": -0.05, "asymmetry": 0.0, "Vzz_axis": "along c", "isotope": "69Ga", "quadrupole_coupling_size_MHz": 0.225, "highest_NQR_line_MHz": 0.113}, "Ga2": {"Vzz_1e21_V_per_m2": -0.1, "asymmetry": 0.0, "Vzz_axis": "along c", "isotope": "69Ga", "quadrupole_coupling_size_MHz": 0.398, "highest_NQR_line_MHz": 0.199}, "O": {"Vzz_1e21_V_per_m2": -0.04}}}, "ground_state": {"method": "r²SCAN", "program": "dft", "energy_above_hull_meV_per_atom": 23, "magnetic_order": "ferromagnetic"}, "notes_on_the_results": {"notes": ["By Löwdin's projections, Ga1's p orbital along the axis of Vzz holds 0.99 electrons, and the two across it 1.00 each on average; Ga2's p orbital along the axis of Vzz holds 1.00 electrons, and the two across it 1.00 each on average. These counts move charge from anions to cations, so they compare only between sites with like neighbours, and to about 0.03 electron. In our tests an imbalance of under 0.2 electron followed the gradient poorly.", "At Sc1, Sc2 and O, a coarser mesh of k-points may change the gradient by up to a quarter, or by 0.04 × 10²¹ V/m² where it is small.", "At O the asymmetry comes out as 0.00, and 17O's coupling and highest NQR line as 0.024 and 0.007 MHz. Only Vzz is given as a value, and it shows only that the gradient is near zero, since in a metal so small a one may be mostly the k-mesh's noise."]}, "run_times": {"this_property": ["r²SCAN single point with electric field gradients, 2 runs (14 atoms, spin-polarised): 24 s (448 k-points) and 47 s (972 k-points) on 16 vCPUs (AMD EPYC).", "r²SCAN single point (14 atoms, 486 k-points, spin-polarised): 35 s on 16 vCPUs (AMD EPYC).", "Together these used 28 vCPU-minutes."]}}